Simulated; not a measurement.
{"formula": "HgCd4O5", "space_group": "I4/m", "property": "optical response and colour of a metal", "method": {"name": "r²SCAN", "program": "dft", "known_error": "In our tests on 21 metals, its reflectance near 633 nm missed the measured one by 4 percentage points in the median, but by 19 to 28 in copper, TiN and AuAl₂, and in an earlier test by 38 in VN."}, "notes": ["The spectrum is that of independent particles, without local fields or spin–orbit coupling. The free electrons' damping isn't calculated, but taken as 0.1 eV. The transitions between bands are smeared by 0.1 eV, and their lifetimes, which would smooth peaks and dips, are left out.", "A reflectance is a flat surface's at normal incidence, and the colour is that of its mirror reflection in daylight. They and ε are means over polarisations. The film is free-standing and has that mean ε, and the sunlight is AM1.5G. The sphere is far smaller than the wavelength, and a value for a range is a mean over photon energy."], "caution": "Some of these results are doubtful; see the notes after them.", "structure": {"cell": {"a": 7.514, "c": 4.711}, "sites": [["Hg", "2a", 0, 0, 0], ["Cd", "8h", 0.1989, 0.3969, 0], ["O", "2b", 0, 0, 0.5], ["O", "8h", 0.1061, 0.6912, 0]], "relaxed_in": "r²SCAN", "starting_structure": "a calculated one from the Alexandria database"}, "values": {"unscreened_plasma_energy_of_free_electrons_eV": null, "polarisation_of_plasmon_and_onset": "none, as they are those of the mean ε", "lowest_plasmon_eV": null, "interband_onset_eV": 0.48, "reflectance_percent": {"450 nm": 23, "550 nm": 23, "633 nm": 24, "650 nm": 24}, "permittivity_at_633_nm": {"ε1": 7.5, "ε2": 2.8}, "interband_ε2": {"0.5 eV": 0.98, "0.75 eV": 0.19, "1 eV": 0.07, "1.25 eV": 0.06, "1.5 eV": 0.38, "2 eV": 2.8, "3 eV": 4.2, "5 eV": 4.8}, "colour_CIELAB": {"L*": 55, "a*": 0, "b*": 0, "C*": 0}, "sunlight_absorbed_by_an_opaque_piece_percent": 79, "daylight_through_a_10_nm_film_percent": 67, "width_of_hyperbolic_range_eV": 0.0, "absorption_of_a_small_sphere_in_water_um2_per_um3": {"400 to 700 nm": 8.2, "700 to 1350 nm": 0.74}, "mean_interband_ε2_from_800_to_2500_nm": 0.23}, "ground_state": {"method": "r²SCAN", "program": "dft", "energy_above_hull_meV_per_atom": 46, "magnetic_order": "none"}, "notes_on_the_results": {"notes": ["In this method it is a semimetal, whose few free carriers depend on how the Fermi level is smeared. Their plasma energy comes out about 1.1 eV (1.0 across c and 1.2 along c), which is too rough to count as a value, and the plasmon gets none either.", "Up to 8 eV, the mean ε₂ of the transitions between bands has local peaks of 0.93 at 0.4 eV, 4.2 at 2.9 eV, 4.8 at 5.0 eV and 4.4 at 7.0 eV. It first reaches 1 at 0.48 eV.", "Between 0.5 and 5 eV, a small sphere of it in water absorbs with its most prominent peak at 3.91 eV, where its cross-section for each volume is 20 μm² per μm³ and ε is 2.4 + 3.4i for the polarisation that absorbs most. By 5 eV that cross-section has risen further, to 32. The sphere's plasmon needs ε₁ near −3.5 and a small ε₂.", "From 0.36 eV to 0.45 eV, ε₁ is negative for one polarisation and positive for another. But to count as hyperbolic it has to be larger in size than ε₂ in both, and no such range is 0.05 eV wide. Within that stretch it comes nearest at 0.41 eV, where ε is 1.6 + 2.5i across c and −1.5 + 2.3i along c."]}, "run_times": {"this_property": ["r²SCAN single point with independent-particle optics (10 atoms, 500 k-points, 43 empty bands): 54 min on 4 vCPUs (AMD EPYC)."]}}